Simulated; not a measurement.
{"formula": "CsLiPuCl5", "space_group": "C2/c", "property": "band gap", "method": {"name": "HSE06, without phonons or spin–orbit coupling", "program": "dft", "known_error": "We have no test on such magnets, and in our tests on four magnetic dioxides of actinides HSE06 missed the measured gap by 0.3 eV on average."}, "notes": ["The least direct gap is taken within one spin.", "Spin–orbit coupling, which is left out, splits a partly filled f shell, and may change this gap markedly.", "Coordinates of k are in the reciprocal axes of the conventional cell.", "The remaining notes are on the crystal's structure and ground state.", "A partly filled 5f shell has several states in r²SCAN, and a calculation can end in one that is up to 0.1 eV per atom above the lowest, with another gap and another ranking of the magnetic orders.", "r²SCAN puts the filled 5f levels of plutonium too high and the empty ones too low, so the real gap may be much wider than r²SCAN's, as it was by 1.5 to 2 eV in our tests of three dioxides.", "r²SCAN+rVV10 can choose the wrong magnetic order, or give one to a crystal that really has none."], "caution": "The crystal's structure or ground state is in some doubt; see the notes after the results.", "values": {"band_gap_eV": 3.44, "gap_type": "indirect, but nearly direct", "valence_top_at": "Γ", "conduction_bottom_at": "zone-boundary point k = (0, 1, 0)", "least_direct_gap_eV": 3.46, "least_direct_gap_at": "zone-boundary point k = (0.5, 0.5, 0)", "band_gap_with_spin_orbit_eV": null}, "structure": {"cell": {"a": 8.82, "b": 12.322, "c": 10.037, "beta": 110.01}, "sites": [["Cs", "4e", 0, 0.3533, 0.25], ["Li", "4e", 0, 0.6907, 0.25], ["Pu", "4a", 0, 0, 0], ["Cl", "4e", 0, 0.0832, 0.25], ["Cl", "8f", 0.1007, 0.201, 0.6035], ["Cl", "8f", 0.1935, 0.4222, 0.9292]], "relaxed_in": "r²SCAN+rVV10", "starting_structure": "a calculated one from the Alexandria database"}, "ground_state": {"method": "r²SCAN+rVV10", "program": "dft", "energy_above_hull_meV_per_atom": 53, "band_gap_eV": 0.93, "band_gap_with_spin_orbit_eV": 0.81, "magnetic_order": "ferromagnetic", "kind_of_order_is_decided_in_this_method": false}, "notes_on_the_results": {"notes": ["Both edges belong to the majority spin.", "HSE06 with spin–orbit coupling isn't set up here for magnets. The change that the coupling makes in r²SCAN+rVV10 would leave a gap of 3.32 eV, but what it does to this partly filled shell there needn't hold in HSE06.", "The remaining notes are on the crystal's structure and ground state.", "The ground state's moments on plutonium are the spins alone, without the orbital moments that spin–orbit coupling brings. The real moments on plutonium, and their order, may be quite different, or they may vanish.", "The magnetic order is undecided, since the lowest states are too close to rank with confidence."]}, "run_times": {"this_property": ["HSE06 single point with band energies (16 atoms, 18 k-points, bands at 5 k-points, spin-polarised): 20 min on 16 vCPUs (Intel Xeon).", "HSE06 single point with band energies (16 atoms, 18 k-points, bands at 5 k-points, spin-polarised): 6.3 min on 32 vCPUs (Intel Xeon).", "PBEsol+U single point, 2 runs (16 atoms, 9 k-points, spin-polarised): 22 to 52 s each on 4 vCPUs (Intel Xeon).", "PBEsol+U search for the lowest filling of the orbitals (16 atoms, 9 k-points, spin-polarised, light settings): 2.1 min on 4 vCPUs (Intel Xeon).", "Together these used 8.9 vCPU-hours."]}}